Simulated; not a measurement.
{"material": "amorphous SiO₂/largely crystalline HfO₂ with an oxide layer of 75% Ti and 25% Dy", "family": "dipole layers between amorphous silica and largely crystalline hafnia", "design": {"dopant": "Dy", "codopant": "Ti", "share": 75}, "added_cations_1e14_per_cm2": {"Dy": 1.81, "Ti": 5.44}, "method": "Learned potentials made this structure. NEP89 quenched the two films, and PET-MAD relaxed them, and then, with every mass set to 25 u, melted the middle of the stack at 5000 K, held it at 3200 K for 4.5 ps, cooled it to 1400 K in 9 ps and then to 100 K, and relaxed it. r²SCAN in our DFT code at 500 eV (PAW, Γ point, dipole correction) then relaxed it for up to 12 steps, towards 0.12 eV/Å. Atoms tagged 0 stayed where the potentials put them, and those tagged 2 moved as one body. The undoped stacks' and crystalline oxides' values were calculated beforehand in our DFT code, with the same PAW files. A threshold shift is the vacuum step of a blank, which is the same stack with a layer of HfO₂, less this stack's. The learned potential is poor for open 4f shells, so it melted Y in place of Dy, and only the DFT relaxation tells the two apart. There Dy is trivalent, with its 4f electrons held in the core, so their levels are left out of the gap.", "check_against_measurements": "This method missed its check: for six elements, differences between mean shifts were 0.32 V off, where 0.25 was allowed and predicting no change gives 0.44. That supports a large change's direction, and not its size. The other quantities are unchecked. Measured with Dy alone, in other stacks: about −0.25 V from a 1 nm cap, of which an unknown share reached the interface (Van Elshocht et al., Journal of Vacuum Science and Technology B 27, 209, 2009). Measured with Ti alone, in other stacks: about +0.25 V for 1 nm of its oxide (Maeng et al., Applied Physics Letters 96, 082905, 2010).", "limits": "There is no silicon channel, gate metal or fixed charge, and the layer was put at the interface by hand. The potentials have no explicit long-range electrostatics. PET-MAD's energies favour large dipoles more than r²SCAN's do, so it probably exaggerates differences between layers. The slab's free faces can set its gap. The melt's height is fixed by an assumed volume for each oxide, which the added thickness mostly repeats.", "note": "This is one small glass. Its step scatters from glass to glass by 0.6 to 1.2 V, depending on the layer, so only the mean of many is a prediction. A state's shares are as our DFT code divides it among the atoms, and another division would give other shares.", "caution": "Some of these results are doubtful; see the notes after them.", "zero_of_the_shifts": "The blank only adds HfO₂ to HfO₂, which should shift nothing, yet its vacuum step lies 0.26 ± 0.05 V from that of the stack with no layer, for an unknown cause. So the zero of these shifts is unsure by about that much, and those from the blank were mostly more negative than the measured ones. This layer's mean shift is negative from the blank and positive from the stack with no layer, so the calculation doesn't show which way it moves a threshold.", "threshold_shift_of_all_cells_V": {"mean": -0.011, "standard_error": 0.064, "cells": 127, "mean_from_the_stack_with_no_layer": 0.257}, "r2SCAN": {"vacuum_step_hafnia_less_silica_eV": -1.997, "slab_gap_eV": 3.162, "highest_filled_state_shares": {"O": 0.94, "Si": 0.01, "Hf": 0.01, "Ti": 0.04, "Dy": 0.01}, "lowest_empty_state_shares": {"O": 0.18, "Si": 0.0, "Hf": 0.02, "Ti": 0.79, "Dy": 0.01}, "threshold_shift_V": 1.201, "largest_force_left_eV_per_angstrom": 0.07, "dopants": {"Dy": {"effective_coordination_number": 5.25, "oxygen_bond_angstrom": 2.281, "share_of_its_oxygens_on_Si": 0.09, "share_of_its_oxygens_on_Hf": 0.73}, "Ti": {"effective_coordination_number": 4.02, "oxygen_bond_angstrom": 1.854, "share_of_its_oxygens_on_Si": 0.21, "share_of_its_oxygens_on_Hf": 0.71}}, "Si_O_Si_bridges": 44, "oxygens_on_one_Si": 8, "O_O_bonds": 0}, "structure_from_the_learned_potentials": {"cell_angstrom": [10.5, 10.5, 29.0], "elements": "O Si O O Si O O O Si O O O Si Si O O Si O O Si Si Si O O O O O O O Si Si O O Si O Si Si O Si O O O O O O O Si O O Si O Si O Si O Si O O O Si O O O Si O O Si Si O O O O O O Hf O O Hf O Hf O Hf O O Hf O O O O O O Hf O O Hf Hf O O Hf O Hf O O O O O O Hf Hf Hf O Hf O Hf Hf O Hf O O O O Hf O O O Hf Hf O O Hf O O O Hf O O Hf O O O Hf O O O O Ti Ti Ti O Ti O O Dy O Dy O O O O Ti O O O Ti O O O", "tags": "11101001111001111000000001101101110011010000100011111010011010010000101122212222121121212211212111112211211111222112112211221221122212111222122111111111111111111111111", "positions_angstrom": [[7.562, 5.854, 15.558], [4.068, 4.55, 14.597], [5.927, 6.088, 9.171], [5.727, 4.44, 7.328], [0.508, 8.692, 11.155], [9.86, 3.636, 5.928], [4.069, 10.345, 7.667], [7.389, 8.007, 10.382], [2.084, 3.073, 12.981], [6.909, 3.801, 9.667], [4.685, 8.052, 9.984], [3.89, 1.062, 5.324], [5.192, 7.603, 6.112], [6.089, 1.031, 11.124], [2.464, 1.818, 12.033], [3.134, 5.961, 9.311], [1.518, 6.221, 9.341], [2.062, 2.992, 5.677], [9.553, 6.292, 6.086], [6.739, 4.906, 8.486], [4.602, 10.347, 6.122], [10.162, 10.208, 6.554], [0.714, 2.523, 7.865], [4.682, 3.587, 5.24], [3.867, 2.398, 7.583], [2.973, 4.531, 15.754], [5.656, 1.896, 12.415], [0.279, 1.008, 5.757], [8.887, 2.278, 8.845], [8.504, 8.645, 9.407], [3.622, 2.554, 5.963], [0.723, 4.953, 9.947], [7.893, 0.982, 14.116], [5.921, 8.35, 11.007], [6.201, 0.14, 6.289], [4.479, 6.776, 8.956], [9.695, 6.925, 13.149], [0.495, 1.521, 10.325], [4.22, 1.172, 8.609], [2.946, 0.983, 9.612], [7.399, 4.626, 5.352], [4.439, 8.884, 5.414], [8.222, 4.952, 7.799], [5.248, 6.187, 5.318], [5.46, 1.31, 9.619], [1.017, 6.368, 7.794], [5.783, 4.693, 5.736], [9.318, 7.638, 8.422], [9.158, 3.612, 11.057], [10.389, 4.606, 11.299], [1.587, 9.893, 11.304], [1.918, 0.905, 10.833], [8.19, 7.413, 13.454], [8.778, 4.847, 6.253], [5.934, 9.939, 11.455], [7.301, 9.563, 6.792], [8.658, 9.953, 6.013], [0.929, 3.975, 12.328], [0.149, 8.167, 12.662], [10.303, 7.266, 7.178], [7.633, 1.514, 10.938], [10.142, 0.188, 8.108], [4.367, 7.405, 7.483], [8.114, 2.832, 10.134], [7.586, 9.566, 8.394], [0.325, 8.695, 6.524], [10.347, 1.604, 8.876], [0.586, 2.57, 6.249], [6.525, 4.778, 13.065], [6.732, 8.081, 6.39], [9.648, 9.23, 10.414], [1.204, 7.537, 10.237], [8.707, 9.446, 21.745], [5.208, 6.724, 21.945], [1.709, 8.198, 23.33], [6.867, 10.316, 20.08], [3.45, 1.802, 23.754], [10.454, 0.361, 22.224], [5.201, 4.194, 21.748], [10.455, 5.61, 22.231], [6.969, 6.215, 20.11], [5.21, 8.197, 23.335], [3.501, 5.462, 20.165], [2.06, 7.182, 16.084], [6.956, 0.36, 22.232], [10.201, 6.058, 14.473], [6.954, 1.799, 23.759], [5.287, 4.539, 18.497], [10.458, 9.493, 23.697], [1.706, 6.723, 21.942], [8.146, 9.642, 16.08], [8.734, 2.977, 19.67], [1.704, 1.474, 21.938], [5.645, 0.461, 15.453], [8.702, 2.946, 23.335], [1.677, 8.482, 19.776], [0.055, 0.22, 20.185], [7.925, 8.268, 18.506], [4.953, 9.944, 19.367], [8.77, 1.175, 18.491], [1.702, 2.945, 23.332], [6.961, 9.493, 23.708], [10.454, 5.533, 20.198], [1.304, 4.602, 17.618], [3.457, 7.053, 23.754], [3.379, 4.041, 13.207], [1.14, 1.405, 17.327], [5.057, 3.089, 19.707], [6.75, 2.864, 13.821], [1.695, 3.078, 16.22], [10.454, 1.798, 23.755], [3.456, 5.61, 22.229], [8.707, 6.724, 21.944], [1.543, 1.341, 19.329], [1.702, 4.606, 19.593], [8.705, 1.476, 21.942], [7.511, 7.619, 16.56], [10.071, 3.431, 16.185], [3.46, 9.496, 23.706], [10.459, 7.051, 23.759], [0.335, 2.901, 19.729], [8.751, 9.827, 19.534], [5.213, 9.444, 21.749], [5.206, 1.472, 21.945], [5.324, 1.531, 18.357], [8.709, 8.197, 23.332], [6.955, 5.609, 22.233], [10.155, 8.189, 19.745], [8.538, 4.56, 18.63], [3.455, 0.36, 22.228], [6.945, 4.242, 23.709], [1.712, 9.445, 21.745], [7.125, 2.511, 16.185], [5.202, 2.948, 23.334], [2.921, 2.894, 19.437], [6.9, 2.698, 20.259], [5.165, 6.399, 19.263], [8.696, 4.196, 21.751], [6.959, 7.05, 23.76], [1.702, 4.194, 21.748], [8.893, 6.457, 19.272], [10.447, 4.242, 23.705], [3.451, 4.245, 23.706], [3.996, 8.148, 19.642], [1.713, 6.771, 18.752], [9.105, 4.784, 15.285], [6.481, 6.448, 13.651], [7.009, 10.024, 14.715], [1.498, 2.492, 14.365], [2.775, 0.068, 16.795], [9.553, 6.692, 17.247], [5.71, 7.448, 12.324], [8.994, 1.5, 16.276], [6.224, 8.235, 15.016], [4.122, 7.91, 15.868], [5.695, 7.187, 17.46], [3.38, 0.388, 20.128], [3.443, 1.842, 16.434], [9.719, 5.947, 11.861], [0.968, 6.384, 17.108], [2.749, 9.665, 15.375], [5.164, 3.376, 15.017], [4.312, 9.694, 17.459], [5.385, 1.931, 16.51], [8.601, 3.678, 14.045], [4.718, 6.051, 14.575], [1.786, 9.784, 18.356]]}, "structure_after_r2SCAN": {"cell_angstrom": [10.5, 10.5, 29.0], "elements": "O Si O O Si O O O Si O O O Si Si O O Si O O Si Si Si O O O O O O O Si Si O O Si O Si Si O Si O O O O O O O Si O O Si O Si O Si O Si O O O Si O O O Si O O Si Si O O O O O O Hf O O Hf O Hf O Hf O O Hf O O O O O O Hf O O Hf Hf O O Hf O Hf O O O O O O Hf Hf Hf O Hf O Hf Hf O Hf O O O O Hf O O O Hf Hf O O Hf O O O Hf O O Hf O O O Hf O O O O Ti Ti Ti O Ti O O Dy O Dy O O O O Ti O O O Ti O O O", "tags": "11101001111001111000000001101101110011010000100011111010011010010000101122212222121121212211212111112211211111222112112211221221122212111222122111111111111111111111111", "positions_angstrom": [[7.414, 5.903, 15.515], [3.941, 4.625, 14.571], [5.927, 6.089, 9.174], [5.727, 4.44, 7.328], [0.497, 8.698, 11.159], [9.86, 3.636, 5.928], [4.069, 10.345, 7.667], [7.383, 8.009, 10.377], [2.015, 3.097, 12.958], [6.886, 3.786, 9.651], [4.685, 8.076, 9.954], [3.89, 1.062, 5.324], [5.192, 7.603, 6.112], [6.071, 1.043, 11.112], [2.43, 1.837, 12.039], [3.133, 5.968, 9.32], [1.521, 6.24, 9.34], [2.062, 2.992, 5.677], [9.553, 6.292, 6.086], [6.739, 4.906, 8.486], [4.602, 10.347, 6.122], [10.162, 10.208, 6.554], [0.714, 2.523, 7.865], [4.682, 3.587, 5.24], [3.867, 2.398, 7.583], [2.83, 4.602, 15.713], [5.581, 1.891, 12.399], [0.279, 1.008, 5.757], [8.868, 2.242, 8.838], [8.503, 8.644, 9.401], [3.622, 2.554, 5.963], [0.724, 4.978, 9.948], [7.791, 1.023, 14.104], [5.912, 8.371, 10.978], [6.201, 0.14, 6.289], [4.479, 6.776, 8.956], [9.629, 6.936, 13.128], [0.492, 1.523, 10.323], [4.22, 1.172, 8.609], [2.96, 0.974, 9.634], [7.399, 4.626, 5.352], [4.439, 8.884, 5.414], [8.222, 4.952, 7.799], [5.248, 6.187, 5.318], [5.473, 1.311, 9.601], [1.017, 6.368, 7.794], [5.783, 4.693, 5.736], [9.318, 7.638, 8.422], [9.143, 3.638, 10.996], [10.354, 4.634, 11.27], [1.571, 9.901, 11.325], [1.91, 0.908, 10.837], [8.116, 7.404, 13.428], [8.778, 4.847, 6.253], [5.941, 9.952, 11.446], [7.301, 9.563, 6.792], [8.658, 9.953, 6.013], [0.854, 3.995, 12.325], [0.115, 8.161, 12.663], [10.303, 7.266, 7.178], [7.61, 1.547, 10.97], [10.142, 0.188, 8.108], [4.367, 7.405, 7.483], [8.097, 2.827, 10.112], [7.586, 9.566, 8.394], [0.325, 8.695, 6.524], [10.347, 1.604, 8.876], [0.586, 2.57, 6.249], [6.385, 4.804, 13.048], [6.732, 8.081, 6.39], [9.64, 9.231, 10.416], [1.207, 7.554, 10.241], [8.461, 9.567, 21.676], [4.962, 6.844, 21.875], [1.462, 8.318, 23.261], [6.637, 10.428, 20.02], [3.204, 1.922, 23.685], [10.208, 0.482, 22.155], [4.955, 4.314, 21.679], [10.208, 5.73, 22.162], [6.718, 6.32, 20.033], [4.964, 8.317, 23.266], [3.251, 5.572, 20.095], [1.944, 7.248, 16.05], [6.71, 0.48, 22.162], [10.108, 6.072, 14.473], [6.708, 1.92, 23.69], [5.04, 4.609, 18.433], [10.212, 9.613, 23.628], [1.46, 6.843, 21.873], [7.981, 9.691, 16.043], [8.495, 3.076, 19.586], [1.458, 1.594, 21.869], [5.481, 0.533, 15.401], [8.456, 3.066, 23.266], [1.443, 8.565, 19.722], [-0.188, 0.338, 20.118], [7.689, 8.363, 18.455], [4.728, 10.033, 19.312], [8.546, 1.268, 18.409], [1.456, 3.066, 23.262], [6.715, 9.613, 23.638], [10.22, 5.642, 20.136], [1.097, 4.718, 17.539], [3.211, 7.174, 23.685], [3.29, 4.093, 13.176], [0.94, 1.48, 17.261], [4.82, 3.172, 19.652], [6.616, 2.9, 13.808], [1.544, 3.164, 16.178], [10.208, 1.919, 23.686], [3.21, 5.731, 22.16], [8.461, 6.844, 21.874], [1.308, 1.438, 19.261], [1.459, 4.71, 19.52], [8.458, 1.597, 21.873], [7.343, 7.679, 16.507], [9.913, 3.471, 16.138], [3.214, 9.616, 23.636], [10.213, 7.171, 23.689], [0.097, 3.005, 19.653], [8.512, 9.927, 19.464], [4.967, 9.564, 21.68], [4.96, 1.593, 21.876], [5.125, 1.626, 18.314], [8.463, 8.317, 23.263], [6.709, 5.729, 22.163], [9.922, 8.3, 19.703], [8.313, 4.67, 18.561], [3.209, 0.48, 22.159], [6.699, 4.362, 23.64], [1.466, 9.565, 21.675], [6.976, 2.549, 16.109], [4.956, 3.068, 23.264], [2.677, 2.995, 19.359], [6.671, 2.82, 20.217], [4.929, 6.48, 19.16], [8.45, 4.316, 21.682], [6.713, 7.17, 23.69], [1.456, 4.315, 21.679], [8.662, 6.56, 19.218], [10.201, 4.362, 23.636], [3.205, 4.365, 23.637], [3.777, 8.237, 19.562], [1.465, 6.869, 18.695], [8.952, 4.814, 15.233], [6.379, 6.476, 13.62], [6.846, 10.102, 14.684], [1.412, 2.536, 14.344], [2.576, 0.14, 16.734], [9.345, 6.822, 17.203], [5.648, 7.47, 12.284], [8.865, 1.533, 16.201], [6.103, 8.295, 14.934], [3.966, 8.028, 15.753], [5.487, 7.275, 17.376], [3.157, 0.491, 20.055], [3.276, 1.906, 16.4], [9.666, 5.963, 11.841], [0.769, 6.498, 17.029], [2.558, 9.749, 15.302], [5.025, 3.444, 14.997], [4.115, 9.778, 17.393], [5.216, 2.015, 16.471], [8.472, 3.712, 13.985], [4.595, 6.121, 14.542], [1.572, 9.851, 18.298]]}, "notes_on_the_results": {"known_limit": "Where our DFT code holds a lanthanide's 4f shell in the core, it uses pslibrary's PAW files with an added f projector. That projector was set by agreement with VASP, so a repeat in VASP isn't wholly independent. "}, "run_times": ["melt and quench of 2 cells with the learned potential PET-MAD, 64 runs (167 atoms): 2,048 to 5,146 s each on 4 vCPUs (AMD EPYC, Intel Xeon).", "r²SCAN relaxation in our DFT code, 127 runs (167 atoms): 100 to 1,174 s each on 16 vCPUs (AMD EPYC, Intel Xeon).", "HSE06 single point in our DFT code, 4 runs (167 atoms): 507 to 1,115 s each on 16 vCPUs (AMD EPYC, Intel Xeon)."]}